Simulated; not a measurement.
{"material": "amorphous Al₀.₉Si₀.₁N₁.₀₃ on InAlAs₂", "family": "amorphous insulators on silicon, germanium and other cubic channels", "design": {"channel": "InAlAs2", "host": "Al", "guest": "Si", "share": 0.1, "nitrogen": 1}, "what": "one periodic stack of amorphous Al₀.₉Si₀.₁N₁.₀₃ and InAlAs₂(001), with two interfaces", "formula": "Al110In24As40N106Si9", "method": "A stack is periodic, with two abrupt interfaces on InAlAs₂(001), and has no native oxide, interlayer, hydrogen or fixed charge. Both of the channel's faces end in Al and In. The insulator has just enough extra anions to take the electrons of the faces' cut bonds. The channel is an unstrained, ordered cell of eight atoms, and not a random alloy. The insulator was melted and quenched between the faces by the learned potential PET-MAD, with every mass set to 25 u, under restraints that keep the channel whole, its back bonds free of anions, the anions apart and the film unpolarised. Then r²SCAN relaxed it for up to about eight steps at one k-point, with the channel's inner planes held, and lined up the two sides by the potentials at their atoms. The insulator's edges are medians over 6 cells of the glass alone, which PET-MAD quenched and r²SCAN relaxed. They are from PBE0 with 1/ε∞ of exact exchange, in one snapshot of PET-MAD's zero-point and 300 K vibrations. The channel's edges are HSE06's at r²SCAN's lattice, with the valence edge raised as spin–orbit coupling raises r²SCAN's. The code is our DFT code, but for the channel's lattice and spin–orbit shift and the glass's ε∞, which are VASP's.", "check_against_measurements": {"summary": "This method failed its check, against internal photoemission from one group on 12 channels and photoemission from seven groups on silicon. Between channels, a change in the insulator's conduction edge over the channel's valence edge was 0.68 eV off (root mean square), where 0.5 was allowed and predicting no change gives 0.70. A change of insulator was 0.69 eV off for electrons, against 0.64, and 0.87 for holes, against 0.92. Without silica, both were about twice as far off as predicting no change. Against internal photoemission, the conduction edges of insulators other than silica lay 0.5 eV too low on silicon, on average, and 0.5 eV too high on germanium. Barriers for holes were 0.7 eV too high on average, and Al₂O₃'s and HfO₂'s on silicon 0.9 to 2.3 eV too high. Nine of the alloy channels weren't compared, SiGe among them. The channel's gap, which the barrier for electrons subtracts, is unchecked, as are the density, the permittivity and the bonds.", "properties": {}}, "caveats": ["The potential feels no long-range field, and it sets where the ions near the interface end up, and so the interface's dipole. Melting eight pairs again in r²SCAN moved their mean barriers by up to 0.7 eV, and the standard errors leave that out.", "A stack has a gap if r²SCAN gives it over 0.3 eV at its one k-point. The others are averaged in, and the mean is unsound if they are the majority.", "By our own rule, a cell is partly crystallised if its cations' strongest Bragg peak is over half a perfect crystal's. Glassy ones have 0.15 to 0.4 of it, and some lie between.", "The hybrid's gaps of these glasses can miss those of real films by about 2 eV either way. Silica's is 9.9 eV against a measured 8.9 (Afanas'ev and Stesmans, 2000)."], "this_stack": {"electron_barrier_ev": 0.916, "hole_barrier_ev": 1.458, "r2scan_gap_at_one_k_point_ev": 1.46}, "mean_of_all_stacks": {"electron_barrier_ev": 0.918, "hole_barrier_ev": 1.457, "percent_with_a_gap": 90.0}, "partly_crystallised": false, "strongest_bragg_peak_of_the_cations": 0.132, "mean_atom_of_the_channel_faces": {"bonds_to_insulator_anions": 1.625, "bonds_to_insulator_cations": 0.375, "bonds_along_the_face": 0.125, "share_with_under_four_bonds": 0.188}, "largest_force_left_ev_angstrom": 0.128, "quench_ps": 13.8, "structure_from_learned_potential": {"lattice_angstrom": [[11.771, 0.0, 0.0], [0.0, 11.771, 0.0], [0.0, 0.0, 34.772]], "sites_fractional": [["Al", 0.0331, 0.02, 0.4336], ["In", 0.2559, 0.2503, 0.4238], ["Al", 0.0233, 0.5215, 0.4313], ["In", 0.2483, 0.7459, 0.428], ["Al", 0.5119, 0.0282, 0.4076], ["In", 0.711, 0.2452, 0.4217], ["Al", 0.5002, 0.4971, 0.4192], ["In", 0.7188, 0.7047, 0.4373], ["As", 0.1195, 0.3856, 0.3839], ["As", 0.3742, 0.1348, 0.3732], ["As", 0.1216, 0.8848, 0.3847], ["As", 0.3818, 0.6289, 0.3817], ["As", 0.6124, 0.3803, 0.3741], ["As", 0.8829, 0.1284, 0.3888], ["As", 0.6199, 0.8645, 0.3861], ["As", 0.8818, 0.6281, 0.3877], ["Al", 0.9981, 0.2527, 0.3423], ["In", 0.2436, 0.9936, 0.3362], ["Al", 0.9993, 0.7537, 0.3429], ["In", 0.2508, 0.5019, 0.3385], ["Al", 0.501, 0.254, 0.3349], ["In", 0.7554, 0.0011, 0.3417], ["Al", 0.501, 0.7511, 0.3397], ["In", 0.7603, 0.5083, 0.3387], ["As", 0.1142, 0.125, 0.2962], ["As", 0.3858, 0.375, 0.2962], ["As", 0.1142, 0.625, 0.2962], ["As", 0.3858, 0.875, 0.2962], ["As", 0.6142, 0.125, 0.2962], ["As", 0.8858, 0.375, 0.2962], ["As", 0.6142, 0.625, 0.2962], ["As", 0.8858, 0.875, 0.2962], ["Al", 0.0, 0.0, 0.2539], ["In", 0.25, 0.25, 0.2539], ["Al", 0.0, 0.5, 0.2539], ["In", 0.25, 0.75, 0.2539], ["Al", 0.5, 0.0, 0.2539], ["In", 0.75, 0.25, 0.2539], ["Al", 0.5, 0.5, 0.2539], ["In", 0.75, 0.75, 0.2539], ["As", 0.1142, 0.375, 0.2116], ["As", 0.3858, 0.125, 0.2116], ["As", 0.1142, 0.875, 0.2116], ["As", 0.3858, 0.625, 0.2116], ["As", 0.6142, 0.375, 0.2116], ["As", 0.8858, 0.125, 0.2116], ["As", 0.6142, 0.875, 0.2116], ["As", 0.8858, 0.625, 0.2116], ["Al", 0.0, 0.25, 0.1693], ["In", 0.25, 0.0, 0.1693], ["Al", 0.0, 0.75, 0.1693], ["In", 0.25, 0.5, 0.1693], ["Al", 0.5, 0.25, 0.1693], ["In", 0.75, 0.0, 0.1693], ["Al", 0.5, 0.75, 0.1693], ["In", 0.75, 0.5, 0.1693], ["As", 0.1142, 0.125, 0.1269], ["As", 0.3858, 0.375, 0.1269], ["As", 0.1142, 0.625, 0.1269], ["As", 0.3858, 0.875, 0.1269], ["As", 0.6142, 0.125, 0.1269], ["As", 0.8858, 0.375, 0.1269], ["As", 0.6142, 0.625, 0.1269], ["As", 0.8858, 0.875, 0.1269], ["Al", 0.0044, 0.9961, 0.0847], ["In", 0.2567, 0.244, 0.0812], ["Al", 0.0013, 0.4977, 0.0841], ["In", 0.2526, 0.7508, 0.084], ["Al", 0.5074, 0.9942, 0.0833], ["In", 0.7725, 0.2317, 0.085], ["Al", 0.504, 0.4955, 0.0877], ["In", 0.7606, 0.7454, 0.0828], ["As", 0.1085, 0.3737, 0.0407], ["As", 0.4065, 0.1192, 0.0382], ["As", 0.122, 0.8815, 0.0402], ["As", 0.4007, 0.625, 0.0444], ["As", 0.6459, 0.3866, 0.0527], ["As", 0.9118, 0.1193, 0.0385], ["As", 0.6344, 0.8795, 0.0395], ["As", 0.8971, 0.6199, 0.0375], ["Al", 0.0402, 0.23, 0.9888], ["In", 0.2447, 0.0141, 0.994], ["Al", 0.0231, 0.7432, 0.9986], ["In", 0.258, 0.5017, 0.0073], ["Al", 0.565, 0.2563, 0.0098], ["In", 0.7653, 0.0114, 0.9938], ["Al", 0.5603, 0.7108, 0.0062], ["In", 0.7157, 0.5333, 0.0006], ["N", 0.888, 0.4309, 0.6946], ["N", 0.9193, 0.9783, 0.7725], ["Si", 0.9753, 0.9144, 0.7345], ["N", 0.6122, 0.839, 0.6064], ["Al", 0.1991, 0.1477, 0.4978], ["Al", 0.106, 0.8685, 0.6683], ["Si", 0.1764, 0.986, 0.5608], ["Al", 0.9646, 0.2404, 0.5529], ["Al", 0.5009, 0.5609, 0.7023], ["Al", 0.3605, 0.4154, 0.498], ["Al", 0.5212, 0.7699, 0.7285], ["Al", 0.0338, 0.0002, 0.8062], ["Al", 0.8944, 0.0193, 0.6667], ["Al", 0.7835, 0.776, 0.7069], ["Al", 0.8736, 0.3115, 0.6592], ["Si", 0.4521, 0.6768, 0.9246], ["Al", 0.2963, 0.0941, 0.823], ["Al", 0.953, 0.5788, 0.5473], ["N", 0.4919, 0.4662, 0.8254], ["N", 0.8223, 0.6442, 0.7384], ["N", 0.2727, 0.4178, 0.9556], ["N", 0.3158, 0.6491, 0.94], ["Al", 0.6112, 0.6994, 0.6381], ["Al", 0.6862, 0.1682, 0.7037], ["N", 0.8062, 0.1558, 0.6663], ["Al", 0.8346, 0.4049, 0.4942], ["Al", 0.1823, 0.1589, 0.9181], ["N", 0.596, 0.7019, 0.5335], ["N", 0.664, 0.1672, 0.9787], ["Al", 0.8232, 0.8516, 0.9093], ["Al", 0.1807, 0.253, 0.7671], ["N", 0.0648, 0.0713, 0.8956], ["N", 0.0877, 0.2485, 0.5211], ["N", 0.9959, 0.4309, 0.5697], ["Al", 0.6529, 0.2304, 0.7786], ["Al", 0.2846, 0.2407, 0.6036], ["N", 0.8289, 0.2877, 0.5356], ["Al", 0.0907, 0.42, 0.6152], ["N", 0.0293, 0.3016, 0.6466], ["Al", 0.3748, 0.8946, 0.7796], ["N", 0.1102, 0.6926, 0.8651], ["N", 0.5427, 0.1094, 0.4493], ["Al", 0.7603, 0.6806, 0.5328], ["N", 0.4988, 0.9538, 0.5312], ["N", 0.1873, 0.1051, 0.5941], ["N", 0.9773, 0.9136, 0.4661], ["N", 0.2477, 0.8242, 0.8016], ["N", 0.3643, 0.8202, 0.7327], ["Al", 0.0005, 0.3386, 0.905], ["Si", 0.6974, 0.9501, 0.609], ["N", 0.0996, 0.8575, 0.7236], ["N", 0.4942, 0.8699, 0.8149], ["Al", 0.462, 0.2011, 0.8736], ["Al", 0.8247, 0.4107, 0.5698], ["N", 0.1858, 0.1838, 0.9717], ["Si", 0.3144, 0.5117, 0.9233], ["N", 0.9509, 0.489, 0.9163], ["Al", 0.5621, 0.8541, 0.9246], ["Al", 0.2857, 0.7509, 0.5999], ["N", 0.3544, 0.2377, 0.839], ["Al", 0.036, 0.2759, 0.4705], ["Al", 0.0562, 0.1895, 0.8552], ["N", 0.2849, 0.4754, 0.8768], ["N", 0.194, 0.7828, 0.8818], ["Al", 0.8369, 0.3816, 0.7418], ["Al", 0.8559, 0.3758, 0.8268], ["Al", 0.7754, 0.1812, 0.6113], ["N", 0.0506, 0.9168, 0.567], ["Al", 0.5206, 0.5851, 0.5667], ["Al", 0.7704, 0.2429, 0.9458], ["Al", 0.3433, 0.8954, 0.5219], ["Al", 0.7927, 0.6442, 0.8475], ["Al", 0.5593, 0.3966, 0.9289], ["Al", 0.5209, 0.1461, 0.9507], ["Al", 0.5044, 0.6155, 0.8019], ["N", 0.8085, 0.5243, 0.5296], ["Al", 0.207, 0.774, 0.7525], ["Al", 0.6923, 0.2116, 0.8623], ["N", 0.7227, 0.4083, 0.9425], ["N", 0.485, 0.302, 0.9664], ["N", 0.4636, 0.385, 0.4557], ["N", 0.4124, 0.4296, 0.7068], ["Al", 0.4851, 0.6522, 0.4962], ["Al", 0.5438, 0.0206, 0.8053], ["N", 0.4982, 0.719, 0.677], ["Al", 0.8352, 0.9264, 0.4852], ["N", 0.4203, 0.1408, 0.6017], ["N", 0.1544, 0.6581, 0.5905], ["N", 0.2661, 0.9192, 0.9432], ["N", 0.342, 0.996, 0.6645], ["Al", 0.2288, 0.1016, 0.6859], ["Al", 0.5583, 0.8318, 0.5571], ["Al", 0.7606, 0.9607, 0.7549], ["N", 0.1033, 0.5283, 0.6541], ["N", 0.8882, 0.7258, 0.8878], ["N", 0.6612, 0.073, 0.7682], ["N", 0.6655, 0.0805, 0.5941], ["Al", 0.8666, 0.7527, 0.6259], ["Al", 0.1381, 0.3872, 0.5408], ["N", 0.3702, 0.6506, 0.8318], ["N", 0.5472, 0.6279, 0.7518], ["N", 0.5608, 0.187, 0.5216], ["N", 0.0478, 0.6863, 0.522], ["N", 0.3843, 0.6444, 0.5822], ["N", 0.8357, 0.927, 0.622], ["N", 0.7654, 0.1369, 0.9023], ["N", 0.5028, 0.2786, 0.7671], ["N", 0.5757, 0.309, 0.8856], ["Al", 0.6501, 0.0261, 0.8924], ["Al", 0.9185, 0.0866, 0.9198], ["N", 0.076, 0.7081, 0.9527], ["N", 0.7164, 0.29, 0.7345], ["Al", 0.4294, 0.1463, 0.6566], ["N", 0.4838, 0.4987, 0.5223], ["N", 0.1451, 0.376, 0.7265], ["Al", 0.7161, 0.2086, 0.5104], ["Al", 0.2896, 0.3319, 0.7004], ["N", 0.6535, 0.6781, 0.8229], ["Al", 0.4712, 0.2297, 0.4764], ["N", 0.2751, 0.1854, 0.7306], ["N", 0.2981, 0.9848, 0.8633], ["Al", 0.2141, 0.7696, 0.9352], ["Al", 0.3665, 0.9993, 0.9123], ["N", 0.7614, 0.6947, 0.6618], ["N", 0.527, 0.0046, 0.9286], ["N", 0.9313, 0.1429, 0.5932], ["Al", 0.0647, 0.1534, 0.6278], ["Al", 0.4271, 0.1555, 0.7446], ["Al", 0.1777, 0.4803, 0.7641], ["N", 0.88, 0.7035, 0.575], ["Al", 0.589, 0.0404, 0.4956], ["Si", 0.4051, 0.5334, 0.8592], ["N", 0.1103, 0.1505, 0.4507], ["Al", 0.6261, 0.4121, 0.8468], ["N", 0.8139, 0.7643, 0.4887], ["N", 0.4748, 0.533, 0.9082], ["N", 0.5449, 0.7349, 0.9564], ["Al", 0.5874, 0.448, 0.4838], ["N", 0.5782, 0.1003, 0.8512], ["N", 0.3145, 0.253, 0.4871], ["N", 0.6823, 0.8716, 0.8874], ["N", 0.7037, 0.3385, 0.4749], ["N", 0.0626, 0.0338, 0.6653], ["Al", 0.0385, 0.7604, 0.5695], ["Al", 0.3213, 0.0152, 0.6112], ["Al", 0.9328, 0.9896, 0.5855], ["Al", 0.144, 0.9379, 0.8777], ["N", 0.2333, 0.7706, 0.6533], ["Si", 0.8122, 0.4673, 0.9092], ["N", 0.7679, 0.3463, 0.6171], ["N", 0.2412, 0.3783, 0.7979], ["N", 0.5301, 0.1842, 0.6949], ["Al", 0.0097, 0.6374, 0.911], ["N", 0.5814, 0.5914, 0.455], ["N", 0.021, 0.9015, 0.8447], ["Al", 0.5282, 0.1065, 0.5655], ["N", 0.7142, 0.3048, 0.8203], ["Al", 0.2415, 0.3453, 0.8531], ["Al", 0.7812, 0.5576, 0.6937], ["N", 0.2924, 0.8951, 0.5773], ["N", 0.7606, 0.4933, 0.8646], ["Al", 0.3623, 0.8268, 0.6792], ["Al", 0.9862, 0.7583, 0.478], ["N", 0.2854, 0.2314, 0.6575], ["N", 0.865, 0.9539, 0.9454], ["N", 0.7473, 0.0478, 0.4979], ["N", 0.2317, 0.4983, 0.5179], ["Al", 0.0493, 0.421, 0.6875], ["Al", 0.2692, 0.5439, 0.5717], ["Al", 0.3474, 0.8241, 0.8504], ["Al", 0.9416, 0.5981, 0.7739], ["N", 0.129, 0.1328, 0.8083], ["Al", 0.5837, 0.7982, 0.8499], ["N", 0.2262, 0.384, 0.5869], ["N", 0.6722, 0.8286, 0.7422], ["N", 0.8591, 0.916, 0.7051], ["Al", 0.3263, 0.2732, 0.9586], ["N", 0.464, 0.7816, 0.8887], ["Al", 0.4055, 0.3433, 0.8013], ["N", 0.6147, 0.5671, 0.6072], ["N", 0.0128, 0.7636, 0.6439], ["N", 0.3989, 0.0511, 0.7833], ["N", 0.9111, 0.685, 0.8153], ["N", 0.1021, 0.6494, 0.4506], ["Al", 0.692, 0.6893, 0.7692], ["Al", 0.5487, 0.3461, 0.7174], ["N", 0.935, 0.2872, 0.8591], ["Al", 0.2092, 0.6781, 0.8204], ["N", 0.3323, 0.7419, 0.4927], ["N", 0.6376, 0.4783, 0.6875], ["Al", 0.6561, 0.4509, 0.6356], ["N", 0.9646, 0.4103, 0.4648], ["Si", 0.9828, 0.7642, 0.8479], ["N", 0.9365, 0.237, 0.9472], ["N", 0.9066, 0.4448, 0.7827], ["N", 0.3647, 0.1623, 0.9198], ["Al", 0.1839, 0.6401, 0.4984], ["N", 0.144, 0.2839, 0.8882], ["N", 0.137, 0.6275, 0.7723], ["N", 0.2325, 0.0084, 0.5163], ["Si", 0.121, 0.6643, 0.6398]]}, "structure_after_r2scan": {"lattice_angstrom": [[11.771, 0.0, 0.0], [0.0, 11.771, 0.0], [0.0, 0.0, 34.772]], "sites_fractional": [["Al", 0.0205, 0.0103, 0.4336], ["In", 0.2437, 0.2442, 0.4242], ["Al", 0.0045, 0.5131, 0.4298], ["In", 0.2333, 0.7365, 0.4289], ["Al", 0.4896, 0.017, 0.4091], ["In", 0.75, 0.2822, 0.4186], ["Al", 0.4843, 0.4878, 0.4187], ["In", 0.6985, 0.696, 0.4368], ["As", 0.1134, 0.383, 0.3839], ["As", 0.3682, 0.138, 0.3726], ["As", 0.1163, 0.8804, 0.3852], ["As", 0.3735, 0.6271, 0.3817], ["As", 0.6085, 0.3818, 0.3739], ["As", 0.8829, 0.1268, 0.3869], ["As", 0.6107, 0.8621, 0.3864], ["As", 0.8703, 0.6281, 0.3875], ["Al", 0.9988, 0.2504, 0.3411], ["In", 0.2413, 0.9909, 0.3367], ["Al", 0.9959, 0.751, 0.3428], ["In", 0.2472, 0.4983, 0.3382], ["Al", 0.4996, 0.2513, 0.335], ["In", 0.7485, 0.9979, 0.3419], ["Al", 0.4968, 0.748, 0.3395], ["In", 0.7565, 0.5072, 0.3376], ["As", 0.1142, 0.125, 0.2962], ["As", 0.3858, 0.375, 0.2962], ["As", 0.1142, 0.625, 0.2962], ["As", 0.3858, 0.875, 0.2962], ["As", 0.6142, 0.125, 0.2962], ["As", 0.8858, 0.375, 0.2962], ["As", 0.6142, 0.625, 0.2962], ["As", 0.8858, 0.875, 0.2962], ["Al", 0.0, 0.0, 0.2539], ["In", 0.25, 0.25, 0.2539], ["Al", 0.0, 0.5, 0.2539], ["In", 0.25, 0.75, 0.2539], ["Al", 0.5, 0.0, 0.2539], ["In", 0.75, 0.25, 0.2539], ["Al", 0.5, 0.5, 0.2539], ["In", 0.75, 0.75, 0.2539], ["As", 0.1142, 0.375, 0.2116], ["As", 0.3858, 0.125, 0.2116], ["As", 0.1142, 0.875, 0.2116], ["As", 0.3858, 0.625, 0.2116], ["As", 0.6142, 0.375, 0.2116], ["As", 0.8858, 0.125, 0.2116], ["As", 0.6142, 0.875, 0.2116], ["As", 0.8858, 0.625, 0.2116], ["Al", 0.0, 0.25, 0.1693], ["In", 0.25, 0.0, 0.1693], ["Al", 0.0, 0.75, 0.1693], ["In", 0.25, 0.5, 0.1693], ["Al", 0.5, 0.25, 0.1693], ["In", 0.75, 0.0, 0.1693], ["Al", 0.5, 0.75, 0.1693], ["In", 0.75, 0.5, 0.1693], ["As", 0.1142, 0.125, 0.1269], ["As", 0.3858, 0.375, 0.1269], ["As", 0.1142, 0.625, 0.1269], ["As", 0.3858, 0.875, 0.1269], ["As", 0.6142, 0.125, 0.1269], ["As", 0.8858, 0.375, 0.1269], ["As", 0.6142, 0.625, 0.1269], ["As", 0.8858, 0.875, 0.1269], ["Al", 0.0022, 0.9961, 0.0839], ["In", 0.2539, 0.2456, 0.0813], ["Al", 0.0008, 0.4973, 0.084], ["In", 0.252, 0.7503, 0.0838], ["Al", 0.5043, 0.995, 0.0829], ["In", 0.769, 0.2342, 0.0845], ["Al", 0.5023, 0.4967, 0.0867], ["In", 0.7584, 0.7464, 0.0825], ["As", 0.1008, 0.3673, 0.0405], ["As", 0.3974, 0.1181, 0.0379], ["As", 0.1162, 0.8759, 0.0398], ["As", 0.3955, 0.6234, 0.0431], ["As", 0.6385, 0.3824, 0.0509], ["As", 0.9022, 0.1161, 0.0378], ["As", 0.6262, 0.8751, 0.0391], ["As", 0.8909, 0.6157, 0.0378], ["Al", 0.0265, 0.2239, 0.9879], ["In", 0.234, 0.0105, 0.9933], ["Al", 0.015, 0.7372, 0.9986], ["In", 0.248, 0.4996, 0.0075], ["Al", 0.553, 0.2523, 0.0084], ["In", 0.7525, 0.008, 0.9926], ["Al", 0.5544, 0.7062, 0.0039], ["In", 0.7081, 0.5305, 0.9996], ["N", 0.8649, 0.4227, 0.6941], ["N", 0.8995, 0.9748, 0.7715], ["Si", 0.955, 0.9072, 0.7342], ["N", 0.5908, 0.8269, 0.6072], ["Al", 0.1786, 0.1405, 0.4981], ["Al", 0.0835, 0.8588, 0.6685], ["Si", 0.152, 0.9776, 0.5606], ["Al", 0.9415, 0.2275, 0.5524], ["Al", 0.4775, 0.5527, 0.7019], ["Al", 0.3386, 0.4056, 0.4977], ["Al", 0.4989, 0.7624, 0.7278], ["Al", 0.0124, 0.9967, 0.8059], ["Al", 0.8716, 0.0108, 0.667], ["Al", 0.7622, 0.7657, 0.7063], ["Al", 0.8488, 0.3014, 0.6597], ["Si", 0.4368, 0.6738, 0.9233], ["Al", 0.2784, 0.0893, 0.8224], ["Al", 0.9306, 0.5691, 0.548], ["N", 0.4726, 0.4607, 0.8246], ["N", 0.7992, 0.6355, 0.7378], ["N", 0.2603, 0.4144, 0.9557], ["N", 0.3011, 0.6457, 0.939], ["Al", 0.5891, 0.6877, 0.6384], ["Al", 0.6618, 0.1549, 0.7068], ["N", 0.7819, 0.1458, 0.6673], ["Al", 0.8128, 0.3953, 0.4948], ["Al", 0.1675, 0.1542, 0.9172], ["N", 0.5746, 0.6921, 0.5335], ["N", 0.6499, 0.1622, 0.9772], ["Al", 0.8058, 0.8468, 0.9078], ["Al", 0.1595, 0.2463, 0.7672], ["N", 0.0496, 0.0667, 0.8945], ["N", 0.0628, 0.2405, 0.52], ["N", 0.9736, 0.4217, 0.5695], ["Al", 0.6311, 0.2273, 0.7782], ["Al", 0.2611, 0.2314, 0.6036], ["N", 0.8075, 0.2764, 0.5343], ["Al", 0.0671, 0.41, 0.6151], ["N", 0.0048, 0.2925, 0.6465], ["Al", 0.3556, 0.8888, 0.7789], ["N", 0.0934, 0.6892, 0.8643], ["N", 0.4815, 0.0717, 0.4555], ["Al", 0.7383, 0.6704, 0.5325], ["N", 0.4752, 0.943, 0.5348], ["N", 0.1625, 0.0966, 0.5936], ["N", 0.9547, 0.9036, 0.4639], ["N", 0.229, 0.819, 0.801], ["N", 0.3433, 0.8131, 0.7321], ["Al", 0.9843, 0.3338, 0.9047], ["Si", 0.6752, 0.9385, 0.6094], ["N", 0.0783, 0.849, 0.7235], ["N", 0.4778, 0.8649, 0.8127], ["Al", 0.4453, 0.1961, 0.8722], ["Al", 0.8034, 0.3981, 0.5697], ["N", 0.1715, 0.179, 0.9707], ["Si", 0.3001, 0.5075, 0.9229], ["N", 0.9347, 0.4846, 0.9147], ["Al", 0.5456, 0.8512, 0.9222], ["Al", 0.2621, 0.7422, 0.6], ["N", 0.3362, 0.2326, 0.8382], ["Al", 0.0153, 0.2653, 0.4689], ["Al", 0.0382, 0.186, 0.8547], ["N", 0.2678, 0.4704, 0.8766], ["N", 0.1762, 0.7796, 0.8807], ["Al", 0.8136, 0.3758, 0.7418], ["Al", 0.8376, 0.3723, 0.8266], ["Al", 0.7516, 0.1697, 0.6123], ["N", 0.0264, 0.9071, 0.5658], ["Al", 0.4979, 0.5748, 0.5662], ["Al", 0.7556, 0.2375, 0.9444], ["Al", 0.3213, 0.8885, 0.5223], ["Al", 0.7742, 0.6403, 0.8464], ["Al", 0.5438, 0.3911, 0.928], ["Al", 0.5066, 0.1416, 0.9492], ["Al", 0.4843, 0.609, 0.8012], ["N", 0.788, 0.5139, 0.5298], ["Al", 0.1872, 0.7678, 0.7524], ["Al", 0.6748, 0.2087, 0.8613], ["N", 0.7078, 0.4023, 0.9405], ["N", 0.4705, 0.2967, 0.9654], ["N", 0.4414, 0.3737, 0.4542], ["N", 0.3899, 0.4213, 0.7058], ["Al", 0.465, 0.6427, 0.4957], ["Al", 0.5248, 0.0158, 0.8035], ["N", 0.4744, 0.7103, 0.6764], ["Al", 0.8117, 0.916, 0.4829], ["N", 0.3963, 0.1326, 0.6016], ["N", 0.1316, 0.6494, 0.5901], ["N", 0.254, 0.9146, 0.9427], ["N", 0.3181, 0.9876, 0.6641], ["Al", 0.2072, 0.0938, 0.6861], ["Al", 0.5319, 0.8181, 0.5588], ["Al", 0.74, 0.9525, 0.7531], ["N", 0.0804, 0.5187, 0.6535], ["N", 0.8699, 0.7193, 0.8869], ["N", 0.6421, 0.0695, 0.7637], ["N", 0.6428, 0.0685, 0.5945], ["Al", 0.8448, 0.743, 0.6258], ["Al", 0.1158, 0.377, 0.5409], ["N", 0.3516, 0.6452, 0.8309], ["N", 0.5251, 0.6208, 0.7509], ["N", 0.5412, 0.1757, 0.5217], ["N", 0.0248, 0.675, 0.5213], ["N", 0.3618, 0.6373, 0.5811], ["N", 0.8133, 0.9159, 0.6224], ["N", 0.7492, 0.1325, 0.9004], ["N", 0.4812, 0.2729, 0.7663], ["N", 0.5581, 0.304, 0.8844], ["Al", 0.6348, 0.0217, 0.89], ["Al", 0.9031, 0.0813, 0.9185], ["N", 0.0615, 0.7043, 0.9517], ["N", 0.6921, 0.2864, 0.7335], ["Al", 0.4064, 0.1377, 0.6566], ["N", 0.4619, 0.4882, 0.5216], ["N", 0.123, 0.3688, 0.7261], ["Al", 0.6942, 0.1958, 0.5083], ["Al", 0.2666, 0.3238, 0.7], ["N", 0.634, 0.6715, 0.8214], ["Al", 0.445, 0.2114, 0.4778], ["N", 0.2525, 0.1785, 0.7302], ["N", 0.2805, 0.9806, 0.8623], ["Al", 0.1995, 0.7666, 0.9341], ["Al", 0.3502, 0.9957, 0.9113], ["N", 0.7397, 0.6838, 0.6612], ["N", 0.5122, 0.0019, 0.926], ["N", 0.9073, 0.1317, 0.5931], ["Al", 0.041, 0.1444, 0.6278], ["Al", 0.4051, 0.1503, 0.7438], ["Al", 0.1576, 0.4737, 0.7635], ["N", 0.8583, 0.6948, 0.5748], ["Al", 0.5613, 0.024, 0.4974], ["Si", 0.3867, 0.5285, 0.8585], ["N", 0.0953, 0.1424, 0.4501], ["Al", 0.6074, 0.4081, 0.8461], ["N", 0.7934, 0.7536, 0.488], ["N", 0.4584, 0.5292, 0.9069], ["N", 0.5303, 0.7331, 0.9545], ["Al", 0.5648, 0.4358, 0.4832], ["N", 0.5626, 0.097, 0.8487], ["N", 0.2922, 0.248, 0.4888], ["N", 0.666, 0.8673, 0.8848], ["N", 0.6835, 0.3295, 0.4739], ["N", 0.0392, 0.0244, 0.6652], ["Al", 0.016, 0.7507, 0.5685], ["Al", 0.2968, 0.0071, 0.6112], ["Al", 0.9108, 0.9785, 0.5863], ["Al", 0.1259, 0.9336, 0.8762], ["N", 0.2105, 0.7608, 0.6531], ["Si", 0.7961, 0.4635, 0.9076], ["N", 0.7446, 0.3352, 0.6167], ["N", 0.2219, 0.3721, 0.7972], ["N", 0.5064, 0.1751, 0.6949], ["Al", 0.9936, 0.6331, 0.9103], ["N", 0.5621, 0.5809, 0.455], ["N", 0.9998, 0.8971, 0.8441], ["Al", 0.5055, 0.0953, 0.5661], ["N", 0.6959, 0.3015, 0.8191], ["Al", 0.2238, 0.3407, 0.8527], ["Al", 0.7583, 0.5484, 0.6932], ["N", 0.2668, 0.8865, 0.5774], ["N", 0.7435, 0.4887, 0.863], ["Al", 0.3392, 0.8182, 0.6788], ["Al", 0.9647, 0.748, 0.4771], ["N", 0.2619, 0.2227, 0.6571], ["N", 0.8491, 0.9493, 0.9434], ["N", 0.7208, 0.035, 0.4958], ["N", 0.2091, 0.4882, 0.5178], ["Al", 0.0259, 0.4124, 0.6874], ["Al", 0.2463, 0.5353, 0.5715], ["Al", 0.3274, 0.8191, 0.8499], ["Al", 0.9193, 0.5917, 0.7734], ["N", 0.1092, 0.128, 0.8074], ["Al", 0.5656, 0.7931, 0.8481], ["N", 0.2031, 0.3747, 0.5867], ["N", 0.6502, 0.8212, 0.7405], ["N", 0.8381, 0.9056, 0.705], ["Al", 0.3113, 0.2689, 0.9581], ["N", 0.4475, 0.7772, 0.887], ["Al", 0.3856, 0.3381, 0.8007], ["N", 0.5914, 0.5558, 0.6067], ["N", 0.9903, 0.7539, 0.644], ["N", 0.3792, 0.0452, 0.7821], ["N", 0.8924, 0.6817, 0.8141], ["N", 0.083, 0.6396, 0.4501], ["Al", 0.6695, 0.6825, 0.7681], ["Al", 0.5273, 0.3386, 0.7166], ["N", 0.9169, 0.2839, 0.8589], ["Al", 0.1916, 0.6723, 0.8197], ["N", 0.3116, 0.733, 0.4921], ["N", 0.6144, 0.4711, 0.6867], ["Al", 0.6337, 0.4403, 0.6354], ["N", 0.9341, 0.3945, 0.4597], ["Si", 0.9651, 0.7584, 0.8471], ["N", 0.9214, 0.231, 0.9464], ["N", 0.8878, 0.4381, 0.7819], ["N", 0.3488, 0.1582, 0.9188], ["Al", 0.1617, 0.6291, 0.4981], ["N", 0.1267, 0.2789, 0.8874], ["N", 0.1207, 0.6216, 0.7713], ["N", 0.2096, 0.0004, 0.5163], ["Si", 0.0978, 0.6551, 0.6395]]}, "definitions": "The barrier for holes is the channel's valence edge less the insulator's, and that for electrons is the insulator's conduction edge less the channel's. By our own rule, the glass's valence edge passes over one filled level for every 20 anions, which in oxides usually puts it 0.2 to 0.7 eV under the highest, and with nitrogen can put it further. Its conduction edge passes over up to as many empty levels that are spread over fewer than ten atoms.", "run_times": ["r²SCAN and HSE06 on the channel's crystal in our DFT code (8 atoms): 322 s on 16 vCPUs (Intel Xeon).", "melt, quench and vibrations of the glass with PET-MAD, 6 runs (132 atoms): 1,127 to 1,235 s each on 4 vCPUs (Intel Xeon).", "r²SCAN relaxation of the glass in our DFT code, 6 runs (132 atoms): 92 to 486 s each on 16 vCPUs (AMD EPYC, Intel Xeon).", "levels of the glass in our DFT code, once with HSE06 and twice with dielectric-dependent PBE0, 6 runs (132 atoms): 131 to 229 s each on 16 vCPUs (AMD EPYC, Intel Xeon).", "melt and quench of the insulator on the channel with PET-MAD, 10 runs (289 atoms): 1,170 to 1,772 s each on 16 vCPUs (AMD EPYC, Intel Xeon).", "r²SCAN relaxation of the stack in our DFT code, 10 runs (289 atoms): 226 to 484 s each on 16 vCPUs (Intel Xeon)."]}